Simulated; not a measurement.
{"formula": "Sc4TeS2", "space_group": "Cmcm", "property": "electric field gradients and quadrupole couplings", "method": {"name": "r²SCAN", "program": "dft", "known_error": "In our tests on 74 crystals, 83 quadrupole couplings of various elements lay typically 10% from the measured ones, and within 25% four times in five, though small ones can be far off."}, "notes": ["The gradients are for atoms at rest. Vzz is the tensor's principal value of largest size. A coupling is the size of eQVzz/h, for the isotope's tabulated quadrupole moment Q (Stone, IAEA, INDC(NDS)-0833, 2021). A site's number counts its element's sites in the structure's order.", "Spin–orbit coupling is left out, which can move the gradients at and beside Te. In our tests it moved some heavy elements' by next to nothing, and Bi's in Bi₂Se₃ by over half."], "caution": "Some of these results are doubtful; see the notes after them.", "values": {"sites": {"Sc1": {"Vzz_1e21_V_per_m2": 3.69, "asymmetry": 0.01, "Vzz_axis": "at 87° to its shortest bond (to S)", "isotope": "45Sc", "quadrupole_coupling_size_MHz": 19.6, "highest_NQR_line_MHz": 4.2}, "Sc2": {"Vzz_1e21_V_per_m2": -1.99, "asymmetry": 0.83, "Vzz_axis": "along c", "isotope": "45Sc", "quadrupole_coupling_size_MHz": 10.6, "highest_NQR_line_MHz": 2.1}, "Sc3": {"Vzz_1e21_V_per_m2": -3.5, "asymmetry": 0.01, "Vzz_axis": "towards a neighbouring S", "isotope": "45Sc", "quadrupole_coupling_size_MHz": 18.6, "highest_NQR_line_MHz": 3.99}, "Te": {"Vzz_1e21_V_per_m2": -12.8, "asymmetry": 0.95}, "S": {"Vzz_1e21_V_per_m2": -1.62, "asymmetry": 0.33, "isotope": "33S", "quadrupole_coupling_size_MHz": 2.71, "highest_NQR_line_MHz": 1.38}}}, "structure": {"cell": {"a": 3.746, "b": 12.22, "c": 12.466}, "sites": [["Sc", "4a", 0, 0, 0], ["Sc", "4c", 0, 0.4223, 0.25], ["Sc", "8f", 0, 0.2658, 0.6158], ["Te", "4c", 0, 0.1035, 0.25], ["S", "8f", 0, 0.3656, 0.0588]], "relaxed_in": "r²SCAN", "starting_structure": "a calculated one from the Alexandria database"}, "ground_state": {"method": "r²SCAN", "program": "dft", "energy_above_hull_meV_per_atom": 26, "magnetic_order": "none"}, "notes_on_the_results": {"notes": ["At Te and S, a coarser mesh of k-points may change the gradient by up to a quarter, or by 0.04 × 10²¹ V/m² where it is small.", "Where the asymmetry is near 1, Vzz's sign and axis say little."]}, "run_times": {"this_property": ["r²SCAN single point with electric field gradients, 2 runs (14 atoms): 11 s (324 k-points) and 23 s (648 k-points) on 16 vCPUs (AMD EPYC)."]}}